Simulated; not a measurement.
{"formula": "Ta2MnB2", "space_group": "P4/mbm", "property": "orbital make-up of the electronic states", "method": {"name": "r²SCAN, with Löwdin's projections of the states", "program": "our DFT code", "known_error": "In our tests on 61 crystals, our DFT code and VASP agreed within 0.05 eV on a centre and 1 point on a share nine times in ten, but another choice of orbitals often changes a share by 10 to 60% of itself, and typically moves a centre by 0.1 eV, or by 0.3 for an early metal's d and 0.7 for a metal's p."}, "notes": ["Our DFT code projects the states on free atoms' orbitals, made orthogonal by Löwdin's method, and our own script averages over energy, so counts and shares are approximate.", "A shell's centre is the mean energy of the middle 80% of its filled states, over all its element's atoms, and its marks are the means around their 10% and 90% points. Its count includes its share of the bonds, so a formally empty shell has one too.", "Energies are from the Fermi level, and states are counted down to −12 eV, or −17 for Ta 5d and B 2p. A shell may have gaps between its marks, so its centre is a mean and needn't be a level. Weight in a distant band can pull a mark far out, and the centre too.", "Densities of states are of both spins, and are converged to about 5%, except beside narrow peaks and in dips. Those at the Fermi level are averaged over about 0.1 eV, so beside a steep edge they take in its tail.", "The rest of the states lies in shells that aren't named, such as most elements' outer s, or in no orbital, as between the atoms. Most metals' empty p shells aren't projected on, so their neighbours' counts and shares take in part of that weight.", "These states are calculated without spin–orbit coupling, which would split Ta 5d.", "The remaining notes are on the crystal's structure and ground state.", "r²SCAN can give a metal moments that are too large, or that the real one lacks, and can choose the wrong order."], "values": {"filled_shells": {"Ta 5d": {"electrons_per_atom": 3.9, "centre_eV": -3.52, "lower_mark_eV": -7.5, "upper_mark_eV": -1.1}, "Mn 3d": {"electrons_per_atom": 5.8, "centre_eV": -2.16, "lower_mark_eV": -4.3, "upper_mark_eV": -0.6}, "B 2p": {"electrons_per_atom": 2.6, "centre_eV": -4.26, "lower_mark_eV": -7.8, "upper_mark_eV": -2.0}}, "states_at_the_fermi_level_per_eV_per_atom": 0.41, "mean_states_per_eV_per_atom_in_ranges_from_the_fermi_level": {"−1.5 to 0 eV": 0.44, "−0.3 to 0 eV": 0.38, "0 to 0.3 eV": 0.49, "0 to 1.5 eV": 0.48}, "shares_at_the_fermi_level_percent": {"Mn 3d": 45, "Ta 5d": 40, "B 2p": 9, "the rest": 6}, "states_at_the_fermi_level_per_eV_per_atom_of_its_element": {"Ta 5d": 0.41, "Mn 3d": 0.92, "B 2p": 0.089}}, "structure": {"cell": {"a": 5.821, "c": 3.304}, "sites": [["Ta", "4g", 0.18, 0.68, 0], ["Mn", "2b", 0, 0, 0.5], ["B", "4h", 0.3873, 0.8873, 0.5]], "relaxed_in": "r²SCAN", "starting_structure": "a calculated one, made by putting other elements into a structure from the Materials Project or the Crystallography Open Database and relaxing it with the learned potential PET-OMat"}, "ground_state": {"method": "r²SCAN", "program": "our DFT code", "energy_above_hull_meV_per_atom": 10, "magnetic_order": "antiferromagnetic"}, "notes_on_the_results": {"notes": ["Within 1.5 eV of the Fermi level the density of states, per eV and atom and averaged over about 0.1 eV, is highest (0.82) at the lower end of that range. Within 1.5 eV of the Fermi level it is lowest (0.30) at −0.40 eV."]}, "run_times": {"this_property": ["Our DFT code, r²SCAN single point with density of states (20 atoms, 275 k-points, 1,280-point k-mesh for the density of states, spin-polarised): 64 s on 16 vCPUs (AMD EPYC)."]}}